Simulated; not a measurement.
{"formula": "CsSrF3", "space_group": "Pm-3m", "property": "surface energy and band edges", "of": {"face": "(1 0 0)", "terminations": ["SrF2, with CsF at 2.38 Å beneath it as cut", "CsF, with SrF2 at 2.38 Å beneath it as cut"]}, "method": {"name": "r²SCAN on a slab, with HSE06 for the band edges that are marked so", "program": "dft", "known_error": "In our tests on ten faces, ionisation energies were on average 0.4 eV off in HSE06 and 0.8 in r²SCAN, and up to 1.1 and 1.7 too low (MgO), and seven faces' affinities 0.3 and 0.4 eV off on average, and up to 0.9 and 1.2; the surface energy is untested."}, "notes": ["The band edges are the crystal's own, and leave out the face's states in the gap, which either side may hold.", "The cut breaks 17.6 Cs–F (3.37 Å) and 4.4 Sr–F (2.38 Å) bonds per nm², for the two new faces together.", "The slab's two sides differ, so its energy and stress are their means, and any pair of numbers is in the order of the terminations.", "The slab is bare and stoichiometric. A learned potential (PET-OMat) chose its cut and starting positions, from which r²SCAN relaxed it, with its middle held. A reconstruction may have been missed.", "The remaining notes are on the crystal's structure and ground state.", "The gap of a halide in r²SCAN is typically 25 to 35% too narrow, by our tests."], "caution": "Some of these results are doubtful; see the notes after them.", "values": {"mean_surface_energy_J_per_m2": 0.37, "ionisation_energy_eV": [6.65, 7.29], "electron_affinity_eV": [-0.52, 0.11], "ionisation_energy_hse06_eV": [7.7, 8.37], "electron_affinity_hse06_eV": [-0.69, -0.03], "filled_surface_states_above_valence_top_eV": 0.73, "mean_tensile_surface_stress_averaged_over_directions_N_per_m": 0.5, "outer_atoms_move_out_from_slab_middle_A": [{"Sr": -0.06, "F": -0.11}, {"Cs": -0.21, "F": -0.01}]}, "structure": {"cell": {"a": 4.763}, "sites": [["Cs", "1a", 0, 0, 0], ["Sr", "1b", 0.5, 0.5, 0.5], ["F", "3c", 0, 0.5, 0.5]], "relaxed_in": "r²SCAN", "starting_structure": "a calculated one from the Materials Project", "slab": {"atoms": 25, "thickness_A": 23.8, "surface_cell": {"a": 4.76, "b": 4.76, "gamma": 90.0}}}, "ground_state": {"method": "r²SCAN", "program": "dft", "energy_above_hull_meV_per_atom": 18, "magnetic_order": "none"}, "notes_on_the_results": {"notes": ["The slab's lowest empty level lies 0.8 eV below the crystal's conduction band. It isn't counted as a state of the face, since it is bound by under 0.7 eV, if at all, and so probably spreads into the vacuum.", "The gap is wider than any in our tests, so the band edges may be off by more than in those.", "Another cut of this face gives 0.42 J/m²."]}, "run_times": {"this_property": ["The learned potential PET-OMat, first guess at the structure, which DFT may not use (5 atoms): 10 s on 4 vCPUs (AMD EPYC).", "The learned potential PET-OMat, screening and relaxations of candidate slabs, 3 runs (at most 128 atoms): from 65 s (1 face) to 3.4 min (7 faces) on 16 vCPUs (AMD EPYC), summing to 6.7 min.", "r²SCAN single point, 16 runs: from 4 s (5 atoms, 150 k-points) to 79 s (30 atoms, 10 k-points, cell with vacuum) on 4 vCPUs, summing to 7.1 min.", "r²SCAN single point, 9 runs (cell with vacuum): from 18 s (30 atoms, 10 k-points) to 73 s (90 atoms, 6 k-points) on 16 vCPUs (AMD EPYC), summing to 4.6 min.", "r²SCAN relaxation in a fixed cell (15 atoms, 16 k-points, cell with vacuum, 5 steps): 31 s on 4 vCPUs (Intel Xeon).", "r²SCAN relaxation in a fixed cell, 11 runs (cell with vacuum): from 12 s (25 atoms, 16 k-points, 4 steps) to 93 s (90 atoms, 4 k-points, 9 steps) on 16 vCPUs (AMD EPYC), summing to 6.8 min.", "r²SCAN single point with band energies, 6 runs (cell with vacuum): from 16 s (25 atoms, 25 k-points, bands at 17 k-points) to 2.2 min (90 atoms, 6 k-points, bands at 12 k-points) on 16 vCPUs (AMD EPYC), summing to 6.4 min.", "r²SCAN single point with band energies (5 atoms, 54 k-points, bands at 1 k-point): 4 s on 4 vCPUs (AMD EPYC).", "HSE06 single point with band energies (5 atoms, 54 k-points, bands at 1 k-point): 6 s on 16 vCPUs (AMD EPYC).", "HSE06 single point, 5 runs (cell with vacuum): from 17 s (15 atoms, 9 k-points) to 2.1 min (60 atoms, 4 k-points) on 16 vCPUs (AMD EPYC), summing to 4.5 min.", "Together these used 8.3 vCPU-hours.", "These runs were for 6 cuts of its faces together."]}}